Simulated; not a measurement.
{"film": "amorphous In–Zn oxide (In:Zn = 1:5)", "defect": "an oxygen vacancy", "method": "Plane-wave PAW DFT in VASP 6.6.1, with the potentials In_d, Ga_d_GW, Zn, O and H, at 450 eV, in a periodic amorphous cell of about 72 metal atoms, made self-consistent at the one k-point (¼, ¼, ¼). Each run begins with a rough one in PBEsol, which in a charged cell gives a BRMIX warning, as it starts from neutral atoms. Every run is a single point at a structure that r²SCAN relaxed in our DFT code, in a cell that a learned potential had quenched. A defect's structure is a minimum from a search about one site. It needn't be the lowest there, nor its charge the stable one. The cell has one defect for about 100 O, and a uniform background cancels any charge. Its O are matched to the perfect film's by the least movement, which also names any vacant site, and a distance from the defect is from the nearest of that site and its H. The O K edge is the absorption of X-rays by one O's 1s electron, in the dipole approximation, as the mean of three polarisations. The cell is made self-consistent, without spin, with a whole 1s electron or half of one taken from that O and from the cell, in the meta-GGA r²SCAN or LAK. With that density held, the empty levels are found at four special k-points. A line's energy is its level, plus the cost in total energy of the whole hole in the same functional, plus one constant for each method, which puts crystalline ZnO's highest peak at 537.6 eV, the median of seven published spectra, which span 1.1 eV. Lines are Gaussians, 1 eV wide at half height, and there are no vibrations or excitations of a second electron. Everything is for 528 to 548 eV. The edge is where the cross-section first reaches 0.25 Mb, the mean energy is weighted by it, and a peak is a maximum that stands out by 3% of the highest. An initial-state shift is the depth of r²SCAN's 1s level with no hole, less the mean in the perfect cell. For that, the levels of the half of the atoms that lie furthest from the defect are aligned with the perfect cell's. The O is the hydroxyl's, or at a vacancy the one within 4 Å whose level the vacancy changes most, up or down. It's compared with the O at the same site of the perfect film. A film's spectrum would be the mean over all its O. The initial-state shifts aren't corrected for the charged defect's periodic images or background. In, Ga and Zn count as bonded to O within 2.65, 2.35 and 2.5 Å, and to H within 2.45, 2.2 and 2.25, and H to O within 1.3.", "film's_making": "The film is modelled by 6 cubic, periodic and stoichiometric cells of 150 atoms, with no surface and no hydrogen of their own. A learned potential cooled each from a melt, at 30 K/ps from 1,900 to 700 K, at no pressure. Most compositions were cooled more slowly, but those like this one then tend to crystallise. 2 more of this film's cells were dropped for beginning to crystallise. r²SCAN relaxed the cells to zero pressure, though a cube keeps a shear stress of about 1 GPa, and aged them: it put a vacancy (neutral, and +2) or a proton at each O, or a hydride beside each metal atom, relaxed, undid that and relaxed again, and kept any form that was over 0.04 eV lower with no O–O or metal–metal bond. A wider search can still find lower ones. A sputtered or ALD film isn't made so, and its structure may differ.", "known_errors": "At three sites in r²SCAN with a whole hole, a 3×3×3 mesh in place of the four k-points changed the cross-section by 1% on average, and moved the edge and peaks by at most 0.1 eV, though a faint peak can come or go. No larger cell was tried, and no second code has repeated a spectrum.", "lab_check": "Six measured peaks of crystalline β-Ga₂O₃, In₂O₃ and Mg(OH)₂ were compared with our nearest ones. On the scale that we had fixed beforehand, from the highest peaks of ZnO and MgO, r²SCAN's with a whole hole were 1.0 eV off on average, or 30% of the peaks' spacing, which misses our bar of 15%. That matched different peaks of MgO, so after seeing the spectra we set the scale here on ZnO alone. On it the miss is 0.5 eV (15%) with a whole hole in either functional, which is no fresh test. Half a hole does as well on the oxides, but gives no separate first peak in the hydroxide. The heights weren't checked, and we found no measured spectrum of a film like these or of a defect.", "series": "O K edges: oxygen vacancies in amorphous In–Zn oxide (In:Zn = 1:5)", "cell": {"name": "cell 3, site 88, from a later search", "atoms_with_no_defect": "In12 Zn60 O78", "side_Å": 12.24, "film's_density_g/cm³": 5.92}, "charge": "+2", "metals_about_the_vacant_site_in_the_perfect_film": "Zn4", "atoms_within_4_Å_of_the_defect_or_described_below,_by_their_numbers_in_this_cell,_xyz_in_Å": "the vacant site: 0.00 0.00 0.00; Zn 55: -1.52 1.05 0.16; O 126: 0.23 2.01 -0.02; Zn 24: 0.32 -1.99 -0.23; Zn 38: 1.85 0.92 0.50; O 119: 1.85 -1.06 0.26; O 125: -1.67 0.20 2.06; O 85: -2.13 0.27 -1.63; O 124: 0.39 -1.65 -2.24; Zn 43: -0.61 -0.08 -2.81; O 92: -1.51 -2.66 -0.55; Zn 59: -0.68 -1.21 3.02; O 96: 0.67 1.42 -3.04; Zn 21: -2.95 -1.42 -1.01; Zn 13: 0.20 2.95 -1.90; O 123: 3.28 0.99 -0.87; Zn 63: 0.51 3.21 1.51; O 129: 1.05 -1.93 2.92; O 76: 2.92 0.66 2.22; Zn 58: 2.53 0.99 -2.62; O 112: -3.13 2.12 0.56; Zn 42: -3.14 -1.17 1.93; In 9: 2.94 -1.50 2.10; Zn 52: 3.72 -1.07 -0.83", "O": "atom 126", "is": "the most changed O within 4 Å", "neighbours_(and_how_many_O_each_metal_has)": "Zn at 1.97 Å (4 O), Zn at 2.01 Å (4 O), Zn at 2.01 Å (4 O), Zn at 2.10 Å (4 O)", "from_the_defect_Å": 2.02, "in_the_perfect_film": "Zn at 1.88 Å (4 O), Zn at 1.98 Å (4 O), Zn at 2.12 Å (4 O), In at 2.30 Å (6 O)", "moved_from_there_Å": 1.06, "initial-state_shift_in_r²SCAN_eV": 0.58, "of_which_the_change_from_the_perfect_film_eV": 0.45, "absorption_in_the_perfect_film": {"cross-section_in_Mb_at_every_0.5_eV_from_528_eV": {"r²SCAN, whole hole": "0.00 0.00 0.00 0.00 0.00 0.03 0.09 0.26 0.46 0.60 0.74 0.84 0.89 0.87 0.78 0.76 0.79 0.81 0.81 0.80 0.71 0.55 0.42 0.41 0.44 0.48 0.52 0.50 0.45 0.43 0.45 0.45 0.45 0.45 0.46 0.43 0.39 0.38 0.37 0.37 0.37", "r²SCAN, half a hole": "0.00 0.00 0.00 0.00 0.02 0.07 0.17 0.32 0.47 0.61 0.74 0.85 0.89 0.85 0.84 0.88 0.95 1.02 1.01 1.00 0.87 0.66 0.56 0.54 0.57 0.62 0.61 0.55 0.52 0.54 0.57 0.56 0.54 0.54 0.51 0.47 0.46 0.44 0.43 0.42 0.42", "LAK, whole hole": "0.00 0.00 0.00 0.00 0.01 0.04 0.12 0.30 0.49 0.62 0.74 0.83 0.86 0.83 0.75 0.73 0.76 0.77 0.77 0.77 0.69 0.53 0.41 0.39 0.42 0.46 0.50 0.49 0.45 0.43 0.43 0.44 0.44 0.44 0.45 0.42 0.38 0.37 0.36 0.37 0.37"}, "peaks_in_eV_(and_Mb)": {"r²SCAN, whole hole": "534.1 (0.89), 536.9 (0.81), 541.0 (0.52), 544.9 (0.46)", "r²SCAN, half a hole": "534.0 (0.89), 536.6 (1.02), 540.6 (0.62), 543.1 (0.57)", "LAK, whole hole": "534.1 (0.86), 536.8 (0.78), 541.1 (0.50)"}, "edge_eV": {"r²SCAN, whole hole": 531.48, "r²SCAN, half a hole": 531.26, "LAK, whole hole": 531.38}, "mean_energy_eV": {"r²SCAN, whole hole": 538.61, "r²SCAN, half a hole": 538.73, "LAK, whole hole": 538.55}}, "absorption_with_the_defect": {"cross-section_in_Mb_at_every_0.5_eV_from_528_eV": {"r²SCAN, whole hole": "0.00 0.00 0.00 0.00 0.00 0.00 0.02 0.09 0.27 0.47 0.70 0.96 1.16 1.27 1.21 1.07 1.00 0.94 0.78 0.66 0.57 0.44 0.35 0.29 0.29 0.32 0.36 0.38 0.41 0.41 0.40 0.42 0.43 0.42 0.42 0.43 0.42 0.41 0.43 0.43 0.40", "r²SCAN, half a hole": "0.00 0.00 0.00 0.00 0.01 0.03 0.08 0.19 0.31 0.44 0.62 0.84 1.09 1.23 1.28 1.33 1.37 1.23 1.06 0.95 0.76 0.57 0.45 0.40 0.41 0.44 0.44 0.47 0.47 0.45 0.48 0.51 0.50 0.50 0.49 0.47 0.46 0.49 0.50 0.46 0.42", "LAK, whole hole": "0.00 0.00 0.00 0.00 0.00 0.01 0.03 0.12 0.31 0.52 0.75 1.00 1.15 1.23 1.16 1.02 0.95 0.89 0.74 0.62 0.53 0.41 0.32 0.28 0.28 0.32 0.35 0.38 0.40 0.40 0.38 0.40 0.41 0.41 0.41 0.42 0.41 0.40 0.43 0.43 0.39"}, "peaks_in_eV_(and_Mb)": {"r²SCAN, whole hole": "534.6 (1.27), 547.2 (0.44)", "r²SCAN, half a hole": "535.9 (1.38), 543.5 (0.51), 546.8 (0.51)", "LAK, whole hole": "534.5 (1.23), 547.2 (0.44)"}, "edge_eV": {"r²SCAN, whole hole": 531.96, "r²SCAN, half a hole": 531.76, "LAK, whole hole": 531.85}, "mean_energy_eV": {"r²SCAN, whole hole": 538.44, "r²SCAN, half a hole": 538.57, "LAK, whole hole": 538.37}}, "change_from_the_perfect_film_eV": {"edge": {"r²SCAN, whole hole": 0.48, "r²SCAN, half a hole": 0.5, "LAK, whole hole": 0.48}, "mean energy": {"r²SCAN, whole hole": -0.16, "r²SCAN, half a hole": -0.17, "LAK, whole hole": -0.18}}, "run_times": ["r²SCAN ground state, with core levels and field gradients, in VASP, 2 runs (149 to 150 atoms): 352 to 383 s each on 16 vCPUs (AMD EPYC).", "r²SCAN single point with a core hole, and its absorption at that density, in VASP, 2 runs (149 to 150 atoms): 1,283 to 1,810 s each on 16 vCPUs (AMD EPYC).", "r²SCAN single point with half a core hole, and its absorption at that density, in VASP, 2 runs (149 to 150 atoms): 911 to 1,446 s each on 16 vCPUs (AMD EPYC, Intel Xeon).", "LAK single point with a core hole, and its absorption at that density, in VASP, 2 runs (149 to 150 atoms): 1,240 to 1,956 s each on 16 vCPUs (AMD EPYC).", "LAK ground state, with core levels and field gradients, in VASP, 2 runs (149 to 150 atoms): 352 to 459 s each on 16 vCPUs (AMD EPYC)."]}